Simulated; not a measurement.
{"formula": "NiAl2O4", "space_group": "P4_122", "property": "dielectric response", "method": {"name": "r²SCAN+U (U = 2.4 eV on Ni) finite displacements for the vibrations and the Born charges, by forces and Berry phases, and HSE06 perturbation theory for the electronic permittivity, at 0 K, in its magnetic order", "program": "dft", "known_error": "In our tests of this method on magnetic insulators in which HSE06 gave a value, most of them with a U, the electronic permittivity was typically 5% from the measured one (12 crystals, whose mean errors reached 10%), and the static one typically 7% (15, many measured at room temperature, whose mean errors reached 21%)."}, "notes": ["Perturbation theory here doesn't take r²SCAN with spin, so the electronic permittivity is HSE06's, on the same structure.", "The indices and the reflectance, at normal incidence, hold well below the gap and above the vibrations, and the polarisability is by Clausius and Mossotti's relation.", "Tensors have x along a and y in the plane of a and b, and a Born tensor is that of the atom at its site's listed position, with a row for each direction of the field. An element's sites are numbered in the structure's order.", "The listed frequencies are harmonic, at Γ and transverse, with each degenerate set given once. Stability away from Γ wasn't calculated.", "The static permittivity is for a cell that keeps its shape, so it leaves out any part from a piezoelectric strain.", "The remaining notes are on the crystal's structure and ground state.", "In our tests on oxides of divalent Mn or Ni, the gap in r²SCAN with a U was mostly too narrow, by up to 1.8 eV.", "r²SCAN+U can choose the wrong magnetic order, or give one to a crystal that really has none."], "values": {"static_permittivity": 8.24, "electronic_permittivity": 3.35, "ionic_permittivity": 4.89, "refractive_index": 1.83, "principal_refractive_indices": [1.831, 1.831, 1.831], "birefringence": 0.0, "reflectance_below_the_gap": 0.086, "electronic_polarisability_Å3_per_formula_unit": 6.81, "static_permittivity_tensor": [[8.15, 0, 0], [0, 8.15, 0], [0, 0, 8.42]], "electronic_permittivity_tensor": [[3.35, 0, 0], [0, 3.35, 0], [0, 0, 3.35]], "born_charges_e": [{"site": "Ni", "mean": 1.89, "tensor": [[1.94, 0, -0.07], [0, 1.79, 0], [-0.08, 0, 1.95]]}, {"site": "Al1", "mean": 2.96, "tensor": [[3.17, 0, 0.21], [0, 2.8, 0], [0.22, 0, 2.91]]}, {"site": "Al2", "mean": 2.95, "tensor": [[2.95, 0.01, -0.09], [0.01, 2.95, 0.09], [0.09, -0.09, 2.94]]}, {"site": "O1", "mean": -1.92, "tensor": [[-2.02, 0.01, -0.21], [0.06, -1.79, 0.07], [-0.25, 0.03, -1.94]]}, {"site": "O2", "mean": -1.98, "tensor": [[-1.84, -0.04, -0.05], [0.01, -2.15, -0.2], [-0.01, -0.16, -1.96]]}], "infrared_active_frequencies_cm-1": [184, 192, 233, 255, 273, 295, 311, 314, 331, 345, 370, 375, 387, 412, 432, 441, 442, 473, 496, 506, 526, 543, 545, 593, 606, 632, 671, 690, 700, 731, 801], "permittivity_that_each_adds": [0.01, 0.0, 0.07, 0.0, 0.0, 0.0, 0.09, 0.0, 0.01, 0.02, 0.01, 0.12, 0.05, 0.76, 0.4, 0.32, 0.07, 1.04, 0.33, 0.31, 0.0, 0.0, 0.01, 0.01, 0.24, 0.26, 0.38, 0.21, 0.14, 0.03, 0.0], "other_optical_frequencies_cm-1": [172, 186, 186, 237, 243, 290, 312, 315, 360, 362, 386, 439, 441, 450, 453, 456, 462, 498, 559, 577, 577, 586, 604, 626, 643, 681, 697, 724, 742, 770], "highest_polar_longitudinal_frequency_cm-1": 855}, "measured": ["Measured on Al2NiO4 (alloy, Fd-3m): highest zone-centre phonon 748 cm⁻¹ (nanostructure, Raman).", "Measured on Ni(AlO2)2 (Fd-3m): refractive index 1.875 (at 589 nm).", "Measured on Al2NiO4 (alloy, Fd-3m): static permittivity 8.04 (microwave measurement)."], "structure": {"cell": {"a": 5.699, "c": 7.998}, "sites": [["Ni", "4a", 0, 0.247, 0], ["Al", "4b", 0.5, 0.2457, 0], ["Al", "4c", 0.2551, 0.2551, 0.375], ["O", "8d", 0.0103, 0.2671, 0.7428], ["O", "8d", 0.2662, 0.4915, 0.9883]], "relaxed_in": "r²SCAN+U (U = 2.4 eV on Ni)", "starting_structure": "a calculated one from the Open Quantum Materials Database"}, "ground_state": {"method": "r²SCAN+U", "program": "dft", "energy_above_hull_meV_per_atom": 0, "magnetic_order": "antiferromagnetic"}, "notes_on_the_results": {"notes": ["Of the 4.89 that the ions add to the mean permittivity, 1.04 comes from the vibration at 473 cm⁻¹ (kinetic energy 55% O and 44% Al), 0.76 from that at 412 cm⁻¹ (57% O, 26% Al and 17% Ni) and 0.40 from that at 432 cm⁻¹ (74% O and 19% Ni). The lowest vibration that adds 0.1 or more is at 375 cm⁻¹ (87% O), and adds 0.12. The polar vibrations' mean frequency, weighted by what each adds and taken over inverse squares, is 476 cm⁻¹. That leaves out those under 311 cm⁻¹, which together add only 0.09.", "The lowest optical vibration's kinetic energy is 79% Ni and 14% O, and the highest one's 73% O and 27% Al.", "For comparison, the crystal was relaxed again and calculated wholly in PBEsol, with a U of 6.2 eV on Ni. Its volume there is 0.5% larger. That gives a mean electronic permittivity of 3.69 and a static one of 8.78, with the lowest vibration at 166 cm⁻¹. That relaxation, and any run in PBEsol with phonons or Berry phases, count in this record's times, but not in its values."]}, "run_times": {"this_property": ["r²SCAN+U finite-difference Γ-point phonons with their ground state (56 atoms, 3×3×3 k-mesh, spin-polarised): 54 min on 16 vCPUs (AMD EPYC).", "r²SCAN+U single point with Berry-phase polarisation, 22 runs (56 atoms, 3×3×3 k-mesh, spin-polarised): 2.7 to 5.7 min each on 16 vCPUs (AMD EPYC), summing to 1.7 h.", "HSE06 single point (56 atoms, 8 k-points, spin-polarised): 83 s on 16 vCPUs (AMD EPYC).", "HSE06 DFPT permittivity and Born charges with their ground state (56 atoms, 8 k-points, spin-polarised): 29 min on 32 vCPUs (AMD EPYC).", "PBEsol+U single point (56 atoms, 3×3×3 k-mesh, spin-polarised): 63 s on 4 vCPUs (AMD EPYC).", "PBEsol+U single point (56 atoms, 5×5×5 k-mesh, spin-polarised): 33 s on 16 vCPUs (AMD EPYC).", "PBEsol+U relaxation (56 atoms, 3×3×3 k-mesh, spin-polarised, 5 steps): 24 s on 16 vCPUs (AMD EPYC).", "PBEsol+U single point with band energies, 3 runs (56 atoms, 5×5×5 k-mesh, spin-polarised): from 43 s (bands at 9 k-points) to 1.7 min (bands at 52 k-points) on 16 vCPUs (AMD EPYC), summing to 3.8 min.", "PBEsol+U DFPT Γ-point phonons, permittivity and Born charges with their ground state (56 atoms, 3×3×3 k-mesh, 4×4×4 k-mesh for the field's response in a reduced basis, spin-polarised): 77 min on 16 vCPUs (AMD EPYC).", "Together these used 79 vCPU-hours."]}}